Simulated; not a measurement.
{"formula": "W2MoSe2S4", "space_group": "P-6m2", "property": "point defect", "of": {"defect": "Se on S's site", "site": ["S", "2h", "1/3", "2/3", 0.2481]}, "method": {"name": "r²SCAN+rVV10 supercell at one k-point, searched from several starting structures in PBEsol, corrected for its size, and set against HSE06's band edges", "program": "VASP 6.6.1, with our DFT code for the band edges and the permittivity, and pydefect 0.10.1 for the correction"}, "notes": ["Charges from +2 to −2 were calculated, in a supercell of 81 atoms whose images lie 9.6 Å apart. There, at one mean-value k-point, away from Γ, VASP relaxed 15 defect structures with PBEsol, and then, with r²SCAN+rVV10, the best at each charge that the defect held. A relaxation stops, often at its first step in the second functional, once it is predicted to gain under 4 meV more in the first or 8 meV in the second, and that gain is counted. One that runs out of steps may have up to 50 meV left. The size correction (after Kumagai and Oba) uses a static permittivity of 5.1 to 14.0 by axis. Of two sites it is on the one that is lowest at a charge of 0, by 0.00 eV in PBEsol. Its other charges were started only there, and on another site its levels may differ.", "An electron that might trap itself beside it wasn't sought. Only the nearest neighbours are listed, so longer bonds may be left out.", "The remaining notes are on the crystal's structure and ground state.", "The gap in r²SCAN+rVV10 is typically 20 to 30% too narrow, by our tests."], "values": {"host_band_gap_eV": 1.48, "stable_charges": [0], "transition_levels": [], "formation_energy_with_fermi_level_at_valence_band_top_eV": {"0": -0.02}, "formation_energy_with_fermi_level_in_mid_gap_eV": -0.02, "growth_for_these_energies": {"favours_the_defect": "most", "chemical_potentials_from_elements_at_0_K_eV": {"Se": 0.0, "S": -0.45}, "in_equilibrium_with": ["the phases into which the crystal would decompose, in its place", "solid WS₂ from the Materials Project", "solid MoSe₂ from the Materials Project", "solid W₂MoSe₆ from our own calculations"]}, "opposite_growth": {"chemical_potentials_from_elements_at_0_K_eV": {"Se": 0.0, "S": -0.36}, "in_equilibrium_with": ["the phases into which the crystal would decompose, in its place", "solid MoSe₂ from the Materials Project", "solid Mo₃Se₄S₂ from our own calculations"], "adds_to_formation_energy_eV": 0.09}}, "structure": {"cell": {"a": 3.21, "c": 19.655}, "sites": [["W", "2g", 0, 0, 0.327], ["Mo", "1c", "1/3", "2/3", 0], ["Se", "2g", 0, 0, 0.086], ["S", "2h", "1/3", "2/3", 0.2481], ["S", "2h", "1/3", "2/3", 0.4058]], "relaxed_in": "r²SCAN+rVV10", "starting_structure": "a calculated one from the Alexandria database"}, "ground_state": {"method": "r²SCAN+rVV10", "program": "our DFT code", "energy_above_hull_meV_per_atom": 20, "magnetic_order": "none"}, "notes_on_the_results": {"notes": ["Aligned by the mean electrostatic potential, HSE06's valence-band top lies 0.23 eV below r²SCAN+rVV10's, and its conduction-band bottom 0.12 eV above r²SCAN+rVV10's, whose gap is 1.13 eV with the supercell's settings. These values leave out spin–orbit coupling, which narrows the ground state's gap by 0.05 eV. Unless it is said below, a deep level stays put while those edges move, so its depth changes by that edge's shift.", "The defect is neutral at every Fermi level, with no level in the gap.", "At a charge of 0, it has 3 W at 2.53 Å, where S had 3 W at 2.42 Å.", "These energies put the crystal 20 meV per atom above its competing phases of other formulas, which is within the functional's error, so it is taken as level with them, which narrows the chemical potentials' range or fixes them.", "When neutral it costs about nothing, so it mixes freely with the host."], "on_the_method": {"known_error": "This sort of defect wasn't checked systematically, but donors' levels deeper than 0.1 eV were 0.4 eV from measured ones on average, and anion vacancies' 0.6 eV; formation energies were 0.5 eV off for Schottky and Frenkel pairs, nearly all in halides, and a like calculation of neutral oxygen vacancies was 0.8 eV off."}}, "run_times": {"this_property": ["Our DFT code, r²SCAN single point, 2 runs (9 atoms): 16 s (98 k-points) and 18 s (288 k-points) on 4 vCPUs (AMD EPYC).", "Our DFT code, r²SCAN single point with band energies, 3 runs (9 atoms, 98 k-points): from 13 s (bands at 28 k-points) to 22 s (bands at 67 k-points) on 4 vCPUs (AMD EPYC), summing to 48 s.", "Our DFT code, HSE06 single point with band energies (9 atoms, 162 k-points, bands at 1 k-point): 62 s on 16 vCPUs (Intel Xeon).", "Our DFT code, r²SCAN single point with band energies (9 atoms, 162 k-points, bands at 4 k-points): 8 s on 4 vCPUs (Intel Xeon).", "Our DFT code, r²SCAN DFPT Γ-point phonons, permittivity and Born charges with their ground state (9 atoms, 200 k-points, further k-points of its own for the field's response): 52 s on 16 vCPUs (Intel Xeon).", "pydefect, finite-size charge corrections, 11 runs: 2 to 4 s each on 4 vCPUs (AMD EPYC), summing to 31 s.", "Its runs, timed or not, include those on the perfect crystal, and any on an element, but not those behind its hull of competing phases."]}}